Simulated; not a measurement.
{"formula": "TiPdPtZn", "space_group": "I-4m2", "property": "orbital make-up of the electronic states", "method": {"name": "r²SCAN, with Löwdin's projections of the states", "program": "our DFT code", "known_error": "In our tests on 61 crystals, our DFT code and VASP agreed within 0.05 eV on a centre and 1 point on a share nine times in ten, but another choice of orbitals often changes a share by 10 to 60% of itself, and typically moves a centre by 0.1 eV, or by 0.3 for an early metal's d and 0.7 for a metal's p."}, "notes": ["Our DFT code projects the states on free atoms' orbitals, made orthogonal by Löwdin's method, and our own script averages over energy, so counts and shares are approximate.", "A shell's centre is the mean energy of the middle 80% of its filled states, over all its element's atoms, and its marks are the means around their 10% and 90% points. Its count includes its share of the bonds, so a formally empty shell has one too.", "In our tests against measurement (in arXiv:1505.05245 and arXiv:2007.11150), r²SCAN put the d states of Zn and Cd 1.6 to 3.2 eV too high.", "Energies are from the Fermi level, and states are counted down to −12 eV, or −17 for Ti 3d and Zn 3d. A shell may have gaps between its marks, so its centre is a mean and needn't be a level. Weight in a distant band can pull a mark far out, and the centre too.", "Densities of states are of both spins, and are converged to about 5%, except beside narrow peaks and in dips. Those at the Fermi level are averaged over about 0.1 eV, so beside a steep edge they take in its tail.", "The rest of the states lies in shells that aren't named, such as most elements' outer s, or in no orbital, as between the atoms. Most metals' empty p shells aren't projected on, so their neighbours' counts and shares take in part of that weight.", "These states are calculated without spin–orbit coupling, which would split Pt 5d."], "structure": {"cell": {"a": 3.972, "c": 7.402}, "sites": [["Ti", "2a", 0, 0, 0], ["Pd", "2c", 0, 0.5, 0.25], ["Pt", "2d", 0, 0.5, 0.75], ["Zn", "2b", 0, 0, 0.5]], "relaxed_in": "r²SCAN", "starting_structure": "a calculated one from the Alexandria database"}, "values": {"filled_shells": {"Ti 3d": {"electrons_per_atom": 2.9, "centre_eV": -2.7, "lower_mark_eV": -6.0, "upper_mark_eV": -0.5}, "Pd 4d": {"electrons_per_atom": 9.3, "centre_eV": -4.11, "lower_mark_eV": -6.0, "upper_mark_eV": -2.5}, "Pt 5d": {"electrons_per_atom": 9.0, "centre_eV": -4.26, "lower_mark_eV": -6.2, "upper_mark_eV": -2.6}, "Zn 3d": {"electrons_per_atom": 10.0, "centre_eV": -7.82, "lower_mark_eV": -8.0, "upper_mark_eV": -7.0}}, "states_at_the_fermi_level_per_eV_per_atom": 0.2, "mean_states_per_eV_per_atom_in_ranges_from_the_fermi_level": {"−1.5 to 0 eV": 0.35, "−0.3 to 0 eV": null, "0 to 0.3 eV": 1.14, "0 to 1.5 eV": 1.05}, "shares_at_the_fermi_level_percent": {"Ti 3d": 53, "Pd 4d": 16, "Pt 5d": 10, "the rest": 20}, "states_at_the_fermi_level_per_eV_per_atom_of_its_element": {"Ti 3d": 0.42, "Pd 4d": 0.13, "Pt 5d": 0.08, "Zn 3d": 0.003}}, "ground_state": {"method": "r²SCAN", "program": "our DFT code", "energy_above_hull_meV_per_atom": 16, "magnetic_order": "none"}, "notes_on_the_results": {"notes": ["No value is given for the mean density of states from −0.3 to 0 eV, since the k-mesh may be too coarse for it.", "Within 1.5 eV of the Fermi level the density of states, per eV and atom and averaged over about 0.1 eV, is highest (1.85) at +0.95 eV. It stays above half of that from +0.78 to +1.23 eV. Within 1.5 eV of the Fermi level it is lowest (0.16) at −0.05 eV."]}, "run_times": {"this_property": ["Our DFT code, r²SCAN single point with density of states (4 atoms, 10×10×10 k-mesh, 19×19×19 k-mesh for the density of states): 43 s on 4 vCPUs (AMD EPYC)."]}}